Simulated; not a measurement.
{"formula": "Sr2Pt4ZnGe3", "space_group": "P-4m2", "property": "relaxed structure and formation energy", "method": {"name": "r²SCAN", "program": "our DFT code", "known_error": "On alloys and other crystals with few anions or none in our tests, it missed measured formation enthalpies by 0.05 eV per atom and volumes by 1.5% on average. Its competing phases and elements may have used any of our builds. Put on one zero, their energies agreed within 0.13 meV per atom in nine of ten, but about one magnetic run in fifty ended in another state."}, "notes": ["A learned potential took the relaxation's first steps, and DFT finished it. No distortion of lower symmetry was looked for, except any that an order of spins or orbitals brings, so the crystal may be unstable against one.", "The values with spin–orbit coupling rest on a further run, with no atom moved. All the others leave it out. In our tests on six compounds, our DFT code and VASP differed by 0.01 eV per atom on average in the coupling's effect on the formation energy.", "The hull is built from a list of measured and predicted phases of these elements, in the same method. Most of those were relaxed by a learned potential and then loosely by DFT, which in a few left the potential's cell as it was.", "In our tests the cohesive energies of 22 transition metals missed by 0.4 eV per atom on average, and a compound carries its elements' errors in proportion.", "The states at the Fermi level are averaged over about 0.1 eV.", "A label such as Pt1 counts that element's sites, in the structure's order.", "The formation energy is relative to fcc Sr (ferromagnetic in r²SCAN, unlike the real metal; the moments lower that metal by about 8 meV per Sr atom), fcc Pt, hcp Zn and diamond Ge.", "Our list of phases has no other structure of this formula, so none was compared."], "values": {"formation_energy_eV_per_atom": -0.847, "energy_above_hull_meV_per_atom": 7, "cohesive_energy_eV_per_atom": 4.79, "band_gap_eV": 0.0, "states_at_fermi_level_per_eV_per_atom": 0.51, "unenhanced_sommerfeld_coefficient_mJ_per_K2_per_mol_of_atoms": 1.2, "density_g_per_cm3": 10.49, "volume_Å3_per_atom": 19.61, "magnetic_order": "none", "formation_energy_with_spin_orbit_eV_per_atom": -0.822, "band_gap_with_spin_orbit_eV": 0.0, "states_at_fermi_level_with_spin_orbit_per_eV_per_atom": 0.5, "dimensions_of_bonding": 3, "is_polar": false, "nearest_neighbours_Å": {"Pt–Ge": 2.5, "Pt–Zn": 2.55, "Sr–Zn": 3.33}, "neighbours": {"Sr": "2 Zn at 3.33 Å, 6 Ge (2 at 3.33 and 4 at 3.37 Å) and 8 Pt (4 at 3.34 and 4 at 3.37 Å) [1 more Ge at 3.83 Å]", "Pt1 and Pt2": "4 Ge at 2.54 Å, 4 Pt at 3.11 Å and 4 Sr at 3.37 Å", "Pt3": "3 Ge (1 at 2.50 and 2 at 2.55 Å), 2 Zn at 2.55 Å and 4 Sr at 3.34 Å", "Zn": "4 Pt at 2.55 Å, 4 Ge at 3.11 Å and 4 Sr at 3.33 Å", "Ge1": "4 Pt at 2.55 Å, 4 Zn at 3.11 Å and 4 Sr at 3.33 Å", "Ge2": "5 Pt (1 at 2.50 and 4 at 2.54 Å) and 4 Sr at 3.37 Å [1 more Sr at 3.83 Å]"}, "lowest_mixture_of_other_formulas": [{"formula": "SrPt2Ge2", "space_group": "P2_1/c", "share_of_atoms": 0.5, "formation_energy_eV_per_atom": -0.858, "structure_is_by_analogy": true}, {"formula": "SrPtGe", "space_group": "P2_13", "share_of_atoms": 0.3, "formation_energy_eV_per_atom": -0.996, "structure_is_from": "the Materials Project"}, {"formula": "PtZn", "space_group": "P4/mmm", "share_of_atoms": 0.2, "formation_energy_eV_per_atom": -0.632, "structure_is_from": "the Materials Project"}], "energy_above_that_mixture_meV_per_atom": 7}, "structure": {"cell": {"a": 4.405, "c": 10.107}, "sites": [["Sr", "2g", 0, 0.5, 0.2527], ["Pt", "1a", 0, 0, 0], ["Pt", "1b", 0.5, 0.5, 0], ["Pt", "2g", 0, 0.5, 0.6271], ["Zn", "1c", 0.5, 0.5, 0.5], ["Ge", "1d", 0, 0, 0.5], ["Ge", "2g", 0, 0.5, 0.8741]], "relaxed_in": "r²SCAN", "before_relaxation": {"source": "a calculated one from the Alexandria database", "space_group": "P-4m2", "cell": {"a": 4.442, "c": 10.215}, "sites": [["Sr", "2g", 0, 0.5, 0.2524], ["Pt", "1a", 0, 0, 0], ["Pt", "1b", 0.5, 0.5, 0], ["Pt", "2g", 0, 0.5, 0.6285], ["Zn", "1c", 0.5, 0.5, 0.5], ["Ge", "1d", 0, 0, 0.5], ["Ge", "2g", 0, 0.5, 0.8746]]}}, "notes_on_the_results": {"notes": ["The relaxed crystal is itself among the listed phases, one from Alexandria.", "No lower state came from starting with parallel or opposed spins."]}, "run_times": {"relaxation_and_ground_state": ["The learned potential PET-MAD, first guess at the structure, which DFT may not use (10 atoms): 14 s on 4 vCPUs (Intel Xeon).", "Our DFT code, r²SCAN single point, 9 runs (10 atoms): from 14 s (192 k-points, light settings) to 31 s (432 k-points) on 4 vCPUs (AMD EPYC), summing to 3.1 min.", "Our DFT code, r²SCAN single point, 3 runs (20 atoms, spin-polarised, light settings): from 16 s (96 k-points) to 36 s (128 k-points) on 16 vCPUs (AMD EPYC), summing to 72 s.", "Our DFT code, r²SCAN relaxation (10 atoms, 196 k-points, 5 steps): 26 s on 4 vCPUs (AMD EPYC).", "Our DFT code, r²SCAN relaxation (10 atoms, 432 k-points, 4 steps): 15 s on 16 vCPUs (AMD EPYC).", "Our DFT code, r²SCAN single point with band energies (10 atoms, 256 k-points, bands at 115 k-points): 14 s on 16 vCPUs (AMD EPYC).", "Our DFT code, r²SCAN single point with density of states (10 atoms, 147 k-points, 1,176-point k-mesh for the density of states): 16 s on 16 vCPUs (AMD EPYC).", "Our DFT code, r²SCAN+SOC single point with density of states (10 atoms, 147 k-points, 1,176-point k-mesh for the density of states): 38 s on 16 vCPUs (AMD EPYC).", "Together these used 56 vCPU-minutes."]}}